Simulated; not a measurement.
{"formula": "Y2Pd9Sb", "space_group": "P4/mmm", "property": "orbital make-up of the electronic states", "method": {"name": "r²SCAN, with Löwdin's projections of the states", "program": "our DFT code", "known_error": "In our tests on 61 crystals, our DFT code and VASP agreed within 0.05 eV on a centre and 1 point on a share nine times in ten, but another choice of orbitals often changes a share by 10 to 60% of itself, and typically moves a centre by 0.1 eV, or by 0.3 for an early metal's d and 0.7 for a metal's p."}, "notes": ["Our DFT code projects the states on free atoms' orbitals, made orthogonal by Löwdin's method, and our own script averages over energy, so counts and shares are approximate.", "A shell's centre is the mean energy of the middle 80% of its filled states, over all its element's atoms, and its marks are the means around their 10% and 90% points. Its count includes its share of the bonds, so a formally empty shell has one too.", "Energies are from the Fermi level, and states are counted down to −12 eV, or −17 for Y 4d, Sb 5s and Sb 5p. A shell may have gaps between its marks, so its centre is a mean and needn't be a level. Weight in a distant band can pull a mark far out, and the centre too.", "Densities of states are of both spins, and are converged to about 5%, except beside narrow peaks and in dips. Those at the Fermi level are averaged over about 0.1 eV, so beside a steep edge they take in its tail.", "The rest of the states lies in shells that aren't named, such as most elements' outer s, or in no orbital, as between the atoms. Most metals' empty p shells aren't projected on, so their neighbours' counts and shares take in part of that weight.", "The d shell of Y is wide enough to take in part of the neighbours' states, so its weight in the filled states and at the Fermi level can be too high.", "These states are calculated without spin–orbit coupling, which would split Sb 5p."], "structure": {"cell": {"a": 4.076, "c": 12.163}, "sites": [["Y", "2g", 0, 0, 0.3333], ["Pd", "1c", 0.5, 0.5, 0], ["Pd", "2e", 0, 0.5, 0.5], ["Pd", "2h", 0.5, 0.5, 0.3274], ["Pd", "4i", 0, 0.5, 0.159], ["Sb", "1a", 0, 0, 0]], "relaxed_in": "r²SCAN", "starting_structure": "a calculated one from the Alexandria database"}, "values": {"filled_shells": {"Y 4d": {"electrons_per_atom": 2.0, "centre_eV": -2.89, "lower_mark_eV": -4.6, "upper_mark_eV": -0.8}, "Pd 4d": {"electrons_per_atom": 9.3, "centre_eV": -2.81, "lower_mark_eV": -4.4, "upper_mark_eV": -1.2}, "Sb 5s": {"electrons_per_atom": 1.6, "centre_eV": -9.95, "lower_mark_eV": -11.5, "upper_mark_eV": -1.7}, "Sb 5p": {"electrons_per_atom": 3.0, "centre_eV": -4.97, "lower_mark_eV": -6.4, "upper_mark_eV": -1.3}}, "states_at_the_fermi_level_per_eV_per_atom": 0.17, "mean_states_per_eV_per_atom_in_ranges_from_the_fermi_level": {"−1.5 to 0 eV": 0.83, "−0.3 to 0 eV": 0.21, "0 to 0.3 eV": 0.23, "0 to 1.5 eV": 0.29}, "shares_at_the_fermi_level_percent": {"Pd 4d": 35, "Y 4d": 17, "Sb 5p": 12, "Sb 5s": 1, "the rest": 36}, "states_at_the_fermi_level_per_eV_per_atom_of_its_element": {"Y 4d": 0.18, "Pd 4d": 0.079, "Sb 5s": 0.011, "Sb 5p": 0.25}}, "ground_state": {"method": "r²SCAN", "program": "our DFT code", "energy_above_hull_meV_per_atom": 12, "magnetic_order": "none"}, "notes_on_the_results": {"notes": ["Within 1.5 eV of the Fermi level the density of states, per eV and atom and averaged over about 0.1 eV, is highest (1.59) at the lower end of that range. Within 1.5 eV of the Fermi level it is lowest (0.15) at −0.05 eV."]}, "run_times": {"this_property": ["Our DFT code, r²SCAN single point with density of states (12 atoms, 243 k-points, 1,536-point k-mesh for the density of states): 28 s on 16 vCPUs (AMD EPYC)."]}}